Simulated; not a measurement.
{"formula": "Ag3NpI2Br6", "space_group": "C2/m", "property": "Mössbauer parameters", "of": {"nucleus": "237Np"}, "method": {"name": "r²SCAN", "program": "dft", "known_error": "In our tests its isomer shifts missed 6 measured ones by 6 mm/s on average, of a range of 92."}, "notes": ["The parameters are for atoms at rest. They are calculated with harder PAW data than usual. Velocities are for the γ ray of 59.54 keV. They are calculated without the U, on the structure and in the magnetic order that r²SCAN+U gave. The coupling is eQVzz, for the ground level's tabulated quadrupole moment Q of +3886 mb (Stone, IAEA, INDC(NDS)-0833, 2021).", "The isomer shift is against NpAl₂, from the density at the nucleus by a straight line that is fitted to the measured shifts of 6 sites. So few sites, of which only one is in a metal, make the known error itself unsure. The one of Np(VI) was missed by 16 mm/s when it was left out of the fit. We haven't compared this nucleus's calculated couplings with measured ones.", "Spin–orbit coupling is left out, which can move the gradients at and beside Np and I. In our tests it moved some heavy elements' by next to nothing, and Bi's in Bi₂Se₃ by over half.", "The gradients are those of the magnetic state, whose order, uneven filling of the orbitals or slight distortion can give a site a gradient or an asymmetry that the structure's symmetry forbids.", "The remaining notes are on the crystal's structure and ground state.", "The ground state's moments on neptunium are the spins alone, without the orbital moments that spin–orbit coupling brings. The real moments on neptunium, and their order, may be quite different, or they may vanish.", "r²SCAN+U can choose the wrong magnetic order, or give one to a crystal that really has none."], "caution": "The crystal's structure or ground state is in some doubt; see the notes after the results.", "values": {"sites": {"Np": {"isomer_shift_mm_per_s": -1, "quadrupole_coupling_mm_per_s": null}}}, "structure": {"cell": {"a": 14.306, "b": 8.154, "c": 6.575, "beta": 94.48}, "sites": [["Ag", "2a", 0, 0, 0], ["Ag", "4f", 0.25, 0.25, 0.5], ["Np", "2d", 0, 0.5, 0.5], ["I", "4i", 0.1719, 0, 0.2394], ["Br", "4i", 0.3483, 0, 0.7438], ["Br", "8j", 0.0838, 0.2549, 0.7462]], "relaxed_in": "r²SCAN+U (U = 1 eV on Np)", "starting_structure": "a calculated one from the Alexandria database"}, "ground_state": {"method": "r²SCAN+U", "program": "dft", "energy_above_hull_meV_per_atom": 36, "magnetic_order": "antiferromagnetic"}, "notes_on_the_results": {"notes": ["At Np the calculation gives a quadrupole coupling eQVzz of +13.96 mm/s, from Vzz = +7.13 at 57° to its shortest bond (to Br) and η = 0.23, with Vzz in 10²¹ V/m².", "No quadrupole coupling is given as a value, since the f shell may be partly filled, and this calculation can't be relied on for which of its orbitals are filled.", "No hyperfine field is given, since at Np it usually comes mostly from the 5f electrons' orbital moment, which needs spin–orbit coupling.", "The remaining notes are on the crystal's structure and ground state.", "The electrons with a U may settle in several states, and this is the lowest that a search found in this cell.", "The ground state's Fermi level lies about 0.2 eV below a gap of about 0.7 eV, with 2 holes between them for every 24 atoms.", "The crystal comes out as a metal with its U, which suits insulators: a U favours moments, and an order of charges or orbitals that would open a gap can be missed."]}, "run_times": {"this_property": ["r²SCAN single point, 2 runs (24 atoms, spin-polarised): 29 s (18 k-points) and 4.5 min (120 k-points) on 16 vCPUs.", "r²SCAN single point with electric field gradients, 2 runs (24 atoms, spin-polarised, 800 eV cutoff): 13 min (120 k-points) and 21 min (288 k-points) on 32 vCPUs (Intel Xeon).", "Together these used 20 vCPU-hours."]}}